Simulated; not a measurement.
{"formula": "Zn3MnO4", "space_group": "I-42m", "property": "electric field gradients and quadrupole couplings", "method": {"name": "r²SCAN+U (U = 1.7 eV on Mn)", "program": "dft", "known_error": "In our tests on 74 crystals, none a known magnet or with a U, 83 quadrupole couplings lay typically 10% from the measured ones, but small ones can be far off, and in four salts with nearly degenerate d orbitals Fe's Mössbauer splittings were mostly 1.6 to 3 times too large."}, "notes": ["The gradients are for atoms at rest. Vzz is the tensor's principal value of largest size. A coupling is the size of eQVzz/h, for the isotope's tabulated quadrupole moment Q (Stone, IAEA, INDC(NDS)-0833, 2021). A site's number counts its element's sites in the structure's order.", "The gradients are those of the magnetic state, whose order, uneven filling of the orbitals or slight distortion can give a site a gradient or an asymmetry that the structure's symmetry forbids. Where it makes a site's atoms differ, the largest is given. An NQR line leaves out the hyperfine field of that order, which would split it.", "The remaining notes are on the crystal's structure and ground state.", "In our tests on oxides of divalent Mn or Ni, the gap in r²SCAN with a U was mostly too narrow, by up to 1.8 eV.", "r²SCAN+U can choose the wrong magnetic order, or give one to a crystal that really has none."], "caution": "The crystal's structure or ground state is in some doubt; see the notes after the results.", "values": {"sites": {"Zn1": {"Vzz_1e21_V_per_m2": -1.31, "asymmetry": 0.0, "isotope": "67Zn", "quadrupole_coupling_size_MHz": 3.87, "highest_NQR_line_MHz": 1.16}, "Zn2": {"Vzz_1e21_V_per_m2": 0.76, "asymmetry": 0.01, "isotope": "67Zn", "quadrupole_coupling_size_MHz": 2.24, "highest_NQR_line_MHz": 0.672}, "Mn": {"Vzz_1e21_V_per_m2": 0.086, "asymmetry": 0.03, "Vzz_axis": "along c", "isotope": "55Mn", "quadrupole_coupling_size_MHz": 0.689, "highest_NQR_line_MHz": 0.207}, "O": {"Vzz_1e21_V_per_m2": -2.36, "asymmetry": 0.16, "isotope": "17O", "quadrupole_coupling_size_MHz": 1.46, "highest_NQR_line_MHz": 0.436}}}, "structure": {"cell": {"a": 4.607, "c": 9.19}, "sites": [["Zn", "2a", 0, 0, 0], ["Zn", "4d", 0, 0.5, 0.25], ["Mn", "2b", 0, 0, 0.5], ["O", "8i", 0.2423, 0.2423, 0.1284]], "relaxed_in": "r²SCAN+U (U = 1.7 eV on Mn)", "starting_structure": "a calculated one from the Alexandria database"}, "ground_state": {"method": "r²SCAN+U", "program": "dft", "energy_above_hull_meV_per_atom": 22, "magnetic_order": "antiferromagnetic"}, "notes_on_the_results": {"notes": ["By Löwdin's projections, Mn's d orbitals hold 5.27 electrons, and dxy + dx²−y² − (dxz + dyz)/2 − dz² is 0.00, with z along the axis of Vzz. These counts move charge from anions to cations, so they compare only between sites with like neighbours, and to about 0.03 electron. A positive imbalance makes Vzz more positive, but uneven p orbitals, which aren't counted, often outweigh it.", "The remaining notes are on the crystal's structure and ground state.", "Another structure of this formula, one from Alexandria in space group Pmn2_1, lies 10 meV per atom below the crystal."]}, "run_times": {"this_property": ["r²SCAN+U single point with electric field gradients (16 atoms, 216 k-points, spin-polarised): 32 s on 16 vCPUs (AMD EPYC).", "r²SCAN+U single point (16 atoms, 216 k-points, spin-polarised): 38 s on 16 vCPUs (AMD EPYC).", "Together these used 19 vCPU-minutes."]}}